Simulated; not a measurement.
{"formula": "ZnC4N6", "space_group": "Pnma", "property": "electronic permittivity and Born charges", "method": {"name": "HSE06 perturbation theory, with the ions held, on the structure from r²SCAN+rVV10", "program": "dft", "known_error": "In our tests of HSE06 on 19 crystals without moments, the electronic permittivity was typically 2% from the measured one, and at worst 35% too low."}, "notes": ["The indices and the reflectance, at normal incidence, hold well below the gap and above the vibrations, and the polarisability is by Clausius and Mossotti's relation. A single permittivity is a mean over directions, and the single index and the reflectance follow from the mean electronic permittivity. The principal indices are listed lowest first, and the birefringence is their spread.", "Tensors have x along a and y in the plane of a and b, and a Born tensor is that of the atom at its site's listed position, with a row for each direction of the field. An element's sites are numbered in the structure's order.", "The structure's stability wasn't tested in HSE06.", "The remaining notes are on the crystal's structure and ground state.", "The gap in r²SCAN+rVV10 is typically 20 to 30% too narrow, by our tests."], "structure": {"cell": {"a": 7.659, "b": 7.6, "c": 11.332}, "sites": [["Zn", "4c", 0.2163, 0.25, 0.1558], ["C", "4c", 0.0643, 0.25, 0.478], ["C", "4c", 0.3627, 0.25, 0.4724], ["C", "8d", 0.2258, 0.1007, 0.7755], ["N", "4c", 0.0042, 0.25, 0.0649], ["N", "4c", 0.1612, 0.25, 0.8039], ["N", "4c", 0.2155, 0.25, 0.5259], ["N", "4c", 0.4188, 0.25, 0.0525], ["N", "8d", 0.2261, 0.0425, 0.2569]], "relaxed_in": "r²SCAN+rVV10", "starting_structure": "a measured one from the Crystallography Open Database"}, "values": {"electronic_permittivity": 2.68, "refractive_index": 1.64, "principal_refractive_indices": [1.445, 1.72, 1.731], "birefringence": 0.285, "reflectance_below_the_gap": 0.058, "electronic_polarisability_Å3_per_formula_unit": 14.1, "electronic_permittivity_tensor": [[3.0, 0, 0], [0, 2.96, 0], [0, 0, 2.09]], "born_charges_e": [{"site": "Zn", "mean": 2.45, "tensor": [[2.7, 0, -0.01], [0, 2.79, 0], [0.02, 0, 1.85]]}, {"site": "C1", "mean": 1.58, "tensor": [[3.69, 0, 1.09], [0, 0.45, 0], [0.6, 0, 0.6]]}, {"site": "C2", "mean": 1.61, "tensor": [[3.6, 0, -1.33], [0, 0.46, 0], [-0.78, 0, 0.78]]}, {"site": "C3", "mean": 1.57, "tensor": [[0.58, -0.58, -0.09], [-1.26, 3.59, 0.59], [-0.13, 0.38, 0.52]]}, {"site": "N1", "mean": -1.35, "tensor": [[-2.63, 0, -0.8], [0, -0.65, 0], [-0.47, 0, -0.78]]}, {"site": "N2", "mean": -1.67, "tensor": [[-0.58, 0, 0.17], [0, -3.92, 0], [0.23, 0, -0.49]]}, {"site": "N3", "mean": -1.7, "tensor": [[-3.96, 0, 0.1], [0, -0.34, 0], [0.07, 0, -0.8]]}, {"site": "N4", "mean": -1.35, "tensor": [[-2.62, 0, 0.69], [0, -0.68, 0], [0.39, 0, -0.76]]}, {"site": "N5", "mean": -1.35, "tensor": [[-0.68, 0.23, -0.03], [0.57, -2.65, 0.43], [-0.05, 0.3, -0.73]]}]}, "measured": ["Measured on Zn(N(CN)2)2 (phase not stated): refractive index 1.698 (single crystal, at 589 nm, middle principal value).", "Measured on Zn(N(CN)2)2 (phase not stated): refractive index 1.445 (single crystal, at 589 nm, least principal value).", "Measured on Zn(N(CN)2)2 (phase not stated): refractive index 1.702 (single crystal, at 589 nm, greatest principal value)."], "ground_state": {"method": "r²SCAN+rVV10", "program": "dft", "energy_above_hull_meV_per_atom": 293, "magnetic_order": "none"}, "notes_on_the_results": {"notes": ["The field's k-mesh was a little too coarse. So the response is corrected by two thirds of the change that r²SCAN shows from that mesh to a converged one, since HSE06's electronic permittivity changed by about that share in our tests. Uncorrected, its mean is 2.67.", "Light that passes straight through the layers has indices of 1.720 and 1.731, which differ by 0.011."]}, "run_times": {"this_property": ["HSE06 single point (44 atoms, 4 k-points): 4.3 min on 16 vCPUs (Intel Xeon).", "HSE06 DFPT permittivity and Born charges with their ground state (44 atoms, 4 k-points): 11 min on 16 vCPUs (AMD EPYC).", "r²SCAN DFPT permittivity and Born charges with their ground state, 2 runs (44 atoms): 65 s (4 k-points) and 4.0 min (18 k-points, 32-point k-mesh for the field's response in a reduced basis) on 16 vCPUs (AMD EPYC).", "Together these used 5.3 vCPU-hours."]}}